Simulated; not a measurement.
{"material": "amorphous Al₇₂Hf₁₂Zr₉Y₇ oxide", "family": "amorphous high-κ oxides", "design": {"base": "Al", "second": "Hf", "second_percent": 12, "third": "Y", "third_percent": 7, "fourth": "Zr", "fourth_percent": 9, "nitrogen": 0}, "nominal_atomic_percent": {"Al": 27.64, "Hf": 4.61, "O": 61.61, "Y": 2.69, "Zr": 3.45}, "method": "The learned potential PET-MAD-S 1.6 cooled 6 melts of about 99 atoms (starting temperature 2900 to 3600 K) at 65 to 79 K/ps, with its pressure corrected to DFT's, to 45% of their starting temperature, and then to 300 K in a few ps. r²SCAN+rVV10 then relaxed each glass's atoms and volume at 0 K. Springs kept the hot anions from pairing. So fast a quench leaves more disorder than a real glass has, and the composition may really crystallise or unmix. VASP then calculated the cells in r²SCAN+rVV10 at one k-point, without spin. A learned potential proposes how the ions follow a strain or a field, and directions in which it slides are pinned. That can leave one cell's modulus a fifth too high. The moduli are Voigt's averages, an upper bound. Neighbours are counted within 1.32 times the cation's usual distance to its three nearest anions, and their means are over the cations. The mean bond length averages each kind of bond's median. The formation energy is from the elements' crystals and molecules, with no correction. The electrons' responses are plain r²SCAN's. The spectrum is of independent electrons on a finer mesh, with the empty bands raised by HSE06's shift. Tauc's line is fitted where α is 30,000 to 200,000 per cm, and no gap is given where it ends well below the cells' lowest transitions. The index is at 633 nm, from ε∞ in a finite field, with that spectrum's dispersion.", "check_against_measurements": {"summary": "Against measurements on dense films and bulk glasses of oxides and oxynitrides, this method's mean error, and its root-mean-square error in a change, were: density 1% low and 5% (45 cases); Young's modulus 18% low and 21% (29 cases); index 1% high and 3% (34 cases); dielectric constant κ 3% low and 37% (76 cases); Tauc gap 13% low and 23% (31 cases, and 1 with no value). Over amorphous materials of all sorts, they were 1% high and 2% for 50 bond lengths, and 1% high and 13% for 53 coordination numbers. No formation energy or thermal conductivity was compared.", "properties": {"density": {"bar": "met", "least_change_taken_as_resolved": "12%"}, "Young's modulus": {"bar": "missed, with an error in a change of 21% (23% among films), against a bar of 11% and 64% for predicting no change", "least_change_taken_as_resolved": "26%"}, "refractive index": {"bar": "missed, with an error in a change of 4.1% among films, against a bar of 3.5% and 19% for predicting no change", "least_change_taken_as_resolved": "7%"}, "dielectric constant κ": {"bar": "missed, with an error in a change of 37% (45% among films), against a bar of 15% and 90% for predicting no change", "least_change_taken_as_resolved": "57%"}, "Tauc gap": {"bar": "missed, with an error in a change of 23%, against a bar of 9% and 39% for predicting no change", "least_change_taken_as_resolved": "26%"}, "mean bond length": {"bar": "missed, with an error in a change of 2.7% among films, against a bar of 2% and 22% for predicting no change", "least_change_taken_as_resolved": "4%"}, "mean coordination number": {"bar": "missed, with an error in a change of 13% (15% among films), against a bar of 10% and 69% for predicting no change", "least_change_taken_as_resolved": "17%"}}}, "density_g_per_cm3": {"mean": 4.555, "standard_error": 0.077, "cells": 6}, "youngs_modulus_gpa": {"mean": 146.224, "standard_error": 7.412, "cells": 5}, "refractive_index": {"mean": 1.812, "standard_error": 0.012, "cells": 4}, "static_dielectric_constant": {"mean": 11.781, "standard_error": 0.423, "cells": 4}, "tauc_gap_ev": {"mean": 5.727, "standard_error": 0.088, "cells": 4}, "mean_coordination": {"mean": 5.079, "standard_error": 0.071, "cells": 6}, "mean_bond_length_angstrom": {"mean": 1.935, "standard_error": 0.007, "cells": 6}, "formation_energy_ev_per_atom": {"mean": -3.38, "standard_error": 0.006, "cells": 6}, "neighbours": {"Al": {"O": {"number": 4.579, "median_distance_angstrom": 1.809}}, "Hf": {"O": {"number": 6.333, "median_distance_angstrom": 2.106}}, "O": {"Al": {"number": 2.052, "median_distance_angstrom": 1.809}, "Hf": {"number": 0.467, "median_distance_angstrom": 2.106}, "Y": {"number": 0.284, "median_distance_angstrom": 2.314}, "Zr": {"number": 0.361, "median_distance_angstrom": 2.133}}, "Y": {"O": {"number": 6.5, "median_distance_angstrom": 2.314}}, "Zr": {"O": {"number": 6.286, "median_distance_angstrom": 2.133}}}, "spectrum": {"note": "Near and below the gap it includes the defect states that so fast a quench leaves.", "photon_energy_ev": [4.7, 5.2, 5.7, 6.2, 6.7, 7.2, 7.7, 8.2, 8.7], "epsilon_2": [0.0, 0.001, 0.016, 0.165, 0.577, 1.16, 1.835, 2.424, 2.789]}, "notes_on_the_results": {"remarks": ["Cell 5 gave no elastic constants. They came out unstable, which this method's noise can cause.", "HSE06's highest filled and lowest empty levels at Γ, which may be a defect's, lie 5.26, 5.57, 5.62, 5.60 eV apart in the cells. It puts the six levels on each side of the gap 1.20 eV further apart, on average, than r²SCAN does.", "Tauc's line is fitted to the cells' mean r²SCAN spectrum of independent electrons, raised by that much, where α is 30,000 to 200,000 cm⁻¹. α first reaches 10,000 cm⁻¹ at 6.00 eV and 100,000 cm⁻¹ at 6.80 eV.", "The cells' own indices are 1.830, 1.778, 1.815, 1.827, and those cells' mean density is 4.520 g/cm³."]}, "run_times": ["melt and quench on the learned potential PET-MAD-S 1.6 (with VASP's single points, to correct its pressure), 6 runs (99 atoms): 2,781 to 7,304 s each on 4 vCPUs (AMD EPYC, Intel Xeon).", "r²SCAN+rVV10 relaxation in VASP, 6 runs (99 atoms): 201 to 516 s each on 16 vCPUs (AMD EPYC, Intel Xeon).", "r²SCAN response to a field in VASP, 4 runs (99 atoms): 895 to 1,602 s each on 16 vCPUs (AMD EPYC).", "r²SCAN+rVV10 force constants in VASP, 4 runs (99 atoms): 398 to 537 s each on 16 vCPUs (AMD EPYC, Intel Xeon).", "r²SCAN+rVV10 elastic constants in VASP, 5 runs (99 atoms): 406 to 761 s each on 16 vCPUs (AMD EPYC).", "HSE06 levels in VASP, 4 runs (99 atoms): 118 to 314 s each on 16 vCPUs (AMD EPYC, Intel Xeon).", "r²SCAN optical spectrum in VASP, 4 runs (99 atoms): 436 to 976 s each on 16 vCPUs (AMD EPYC, Intel Xeon).", "r²SCAN+rVV10 elastic constants in VASP, with no result: 739 s on 16 vCPUs (Intel Xeon)."]}